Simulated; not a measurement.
{"formula": "Y3Mg2In4", "space_group": "C2/m", "property": "optical response and colour of a metal", "method": {"name": "r²SCAN", "program": "dft", "known_error": "In our tests on 21 metals, its reflectance near 633 nm missed the measured one by 4 percentage points in the median, but by 19 to 28 in copper, TiN and AuAl₂, and in an earlier test by 38 in VN."}, "notes": ["The spectrum is that of independent particles, without local fields or spin–orbit coupling. The free electrons' damping isn't calculated, but taken as 0.1 eV. The transitions between bands are smeared by 0.1 eV, and their lifetimes, which would smooth peaks and dips, are left out.", "A reflectance is a flat surface's at normal incidence, and the colour is that of its mirror reflection in daylight. They and ε are means over polarisations. The film is free-standing and has that mean ε, and the sunlight is AM1.5G. The sphere is far smaller than the wavelength, and a value for a range is a mean over photon energy. The dip is the lowest clear local minimum from 390 to 750 nm, and its place is only rough.", "The lowest plasmon is taken as the first energy at which ε₁ rises through zero with an ε₂ under 2, or under 5 if that zero is sharp. The strongest peak of energy loss can lie far higher. Over 8 eV ε₁ often grazes zero, so the plasmon can be many eV wide, and another zero could have counted. Its energy hasn't been tested against measurement."], "structure": {"cell": {"a": 11.18, "b": 4.912, "c": 9.256, "beta": 117.25}, "sites": [["Y", "2a", 0, 0, 0], ["Y", "4i", 0.3369, 0, 0.3321], ["Mg", "4i", 0.384, 0, 0.7148], ["In", "4i", 0.0623, 0, 0.392], ["In", "4i", 0.2853, 0, 0.9452]], "relaxed_in": "r²SCAN", "starting_structure": "a calculated one from the Alexandria database"}, "values": {"unscreened_plasma_energy_of_free_electrons_eV": 3.58, "least_unscreened_plasma_energy_over_polarisations_eV": 3.24, "polarisation_of_plasmon_and_onset": "in the direction in which the crystal conducts best", "lowest_plasmon_eV": 12.36, "interband_onset_eV": null, "reflectance_percent": {"450 nm": 48, "550 nm": 51, "633 nm": 51, "650 nm": 51}, "permittivity_at_633_nm": {"ε1": 2.8, "ε2": 19}, "dip_in_reflectance": {"wavelength_nm": 440, "reflectance_percent": 48}, "interband_ε2": {"0.5 eV": 56, "0.75 eV": 32, "1 eV": 21, "1.25 eV": 22, "1.5 eV": 20, "2 eV": 19, "3 eV": 16, "5 eV": 5.7}, "colour_CIELAB": {"L*": 76, "a*": 0, "b*": 2, "C*": 2}, "sunlight_absorbed_by_an_opaque_piece_percent": 45, "daylight_through_a_10_nm_film_percent": 25, "width_of_hyperbolic_range_eV": 0.0, "absorption_of_a_small_sphere_in_water_um2_per_um3": {"400 to 700 nm": 14, "700 to 1350 nm": 6.2}, "mean_interband_ε2_from_800_to_2500_nm": 27}, "ground_state": {"method": "r²SCAN", "program": "dft", "energy_above_hull_meV_per_atom": 41, "magnetic_order": "none"}, "notes_on_the_results": {"notes": ["The free electrons' plasma energy is 3.58 eV (4.1 nearly perpendicular to the bc plane, 3.4 along b and 3.2 at 7° from c). The plasmon is given for light polarised in the direction in which the crystal conducts best. That polarisation's ε₁ first rises through zero at 1.64 eV, but with an ε₂ of 17 that is too damped to count as a plasmon. The lowest zero that is sharp, or has little loss, is the plasmon at 12.36 eV.", "For light polarised in the direction in which the crystal conducts best, the ε₂ of the transitions between bands is already over 1 at 0.3 eV, the lowest energy that is looked at, so no onset is given. A clear window, in which it stays under 1 just above the plasmon, is looked for only where the plasmon lies under 5 eV.", "At 633 nm, depending on the polarisation, the reflectance runs from 49 to 53%, a contrast of 4 points.", "The absorption of a small sphere of it in water has no strong, clear peak between 0.5 and 5 eV, but rises to 82 μm² per μm³ by 5 eV. The sphere's plasmon needs ε₁ near −3.5 and a small ε₂.", "From 0.90 eV to 1.93 eV, ε₁ is negative for one polarisation and positive for another, and that is the widest of several such stretches. But to count as hyperbolic it has to be larger in size than ε₂ in both, and no such range is 0.05 eV wide. Within that stretch it comes nearest at 1.08 eV, where ε is −14 + 22i at 46° from a and 11 + 21i at 18° from c."]}, "run_times": {"this_property": ["r²SCAN single point with independent-particle optics (9 atoms, 288 k-points, 132 bands, k·p interpolation between the k-points): 3.8 min on 4 vCPUs (Intel Xeon)."]}}